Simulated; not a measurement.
{"formula": "La5PdTe4", "space_group": "I4/mmm", "property": "Bader charges", "method": {"name": "r²SCAN+rVV10, with Bader's analysis of the density", "program": "our DFT code", "known_error": "In our tests on over 100 crystals, our DFT code's and VASP's mean charges of an element differed by 0.01 e in the median, and by about 0.3 e at most, in perchlorates, where our DFT code's match a calculation with all the electrons."}, "notes": ["Sites are numbered by element in the order of the structure's list, and are given only where an element's atoms differ by 0.05 e or more.", "A Bader charge is not an oxidation state: in a salt it's usually smaller, and in an alloy it also counts how the atoms share the space.", "Our own script averages the atoms' charges, and gives any maximum of the density on a bond between two like atoms of a non-metal or metalloid to those atoms.", "Electrons between the atoms, as in an electride, count as an atom's unless the density has a maximum there.", "The values leave out spin–orbit coupling."], "structure": {"cell": {"a": 4.537, "c": 31.737}, "sites": [["La", "2a", 0, 0, 0], ["La", "4e", 0, 0, 0.2039], ["La", "4e", 0, 0, 0.4097], ["Pd", "2b", 0, 0, 0.5], ["Te", "4e", 0, 0, 0.1017], ["Te", "4e", 0, 0, 0.3063]], "relaxed_in": "r²SCAN+rVV10", "starting_structure": "a calculated one from the Alexandria database"}, "values": {"mean_charges_e": {"La": 1.49, "Pd": -1.74, "Te": -1.43}, "charges_of_unlike_sites_e": {"Te1": -1.41, "Te2": -1.46}, "mean_basin_volumes_Å3": {"La": 24.6, "Pd": 36.6, "Te": 41.7}}, "ground_state": {"method": "r²SCAN+rVV10", "program": "our DFT code", "energy_above_hull_meV_per_atom": 56, "magnetic_order": "none"}, "run_times": {"this_property": ["Our DFT code, r²SCAN+rVV10 single point with Bader charges (10 atoms, 256 k-points): 56 s on 4 vCPUs (AMD EPYC)."]}}